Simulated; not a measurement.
{"fragment": "TaHCl4", "formula": "TaHCl4", "face": "Al₃Ta(110)", "about": "Part of a network of reactions for the thermal atomic layer deposition of Al3Ta on itself. The slab was cut from the crystal at rev-vdW-DF2's lattice (a = 3.846, c = 8.550 Å), and is 8.1 Å thick, with its lowest 57% of atoms held and Al outermost. In rev-vdW-DF2 it had the lowest surface energy of 23 endings of 9 low-index faces that aren't polar, each in its smallest cell, at chemical potentials midway between those of the film's equilibria with its two neighbouring solids. In rev-vdW-DF2's tests of this slab with Cl, CO and an adatom, a finer k-mesh than the energies' moved an energy of adsorption by up to 0.01 eV (0.7%), a wider cell (where the site was the same) by 0.01 eV (0.6%), and more held layers by 0.04 eV (2.3%), where the percentages are of those energies' mean size.", "method": "Plane-wave PAW DFT. rev-vdW-DF2 made the structures and vibrations, from starts that learned potentials proposed, and r²SCAN+rVV10, optB88-vdW and RPBE are single points on those structures. optB88-vdW is close kin to rev-vdW-DF2, so their agreement shows little, and RPBE has no dispersion, so it binds large fragments too weakly. A star marks what is adsorbed. Each fragment is alone in its cell on a clean face, where a film that grows is crowded and rough. Energies are electronic, with no zero-point energy unless they say so. The slab is Al66Ta18, with its lowest 48 atoms held, in a cell of 1.40 nm² by 25 Å, with a dipole correction. Its k-mesh is 2×2 shifted for structures and 3×3 for energies, which are extrapolated from a Gaussian smearing of 0.2 eV. Each energy had a search for lower electronic states. rev-vdW-DF2's also tested for a magnet, and the other methods have spin only where it found one. Free molecules and solids were relaxed in rev-vdW-DF2 too, in cells and meshes of their own, and each method has one cutoff for them and the slab. Atoms count as bonded within 1.22 times the sum of their covalent radii plus 0.1 Å, and hollows of different stacking aren't told apart. Wavenumbers are with the slab held still, so by the reduced mass the stretch of a bond to one of its atoms is too low, by up to about half where that atom is much the lighter.", "search": "The learned potential PET-MAD relaxed 112 starts, which were made by docking it at random sites. It then tried 96 changes to the lowest. Another learned potential relaxed 144 more starts. DFT relaxed 5 of the proposed structures.", "known_errors": ["Against 9 binding energies of H, O and small molecules on Ru, Rh and Ir, derived from measurements, the mean absolute error was 0.33 eV (29% of the mean size) in rev-vdW-DF2, 0.49 (43%) in r²SCAN+rVV10, 0.33 (29%) in optB88-vdW and 0.29 (25%) in RPBE. In rev-vdW-DF2, all of them were too strong. RPBE's error is mostly that of NH₃ and two alkanes, which it binds too weakly or not at all. In rev-vdW-DF2, 7 differences between them of over 0.2 eV (0.61 on average) were 25% off, and 100% had the right sign. So rev-vdW-DF2 missed our pass mark (0.2 eV and 25%, with differences under 50% off and 85% right in sign). Trends between faces are barely tested. No measured case had a halogen, a precursor or a large ligand, or was on Mo or a compound.", "In all 26 whole reactions that were checked against tabulated enthalpies (of metal halides, carbonyls and RuO₄), all four methods put the way from the gaseous precursor to the film too far uphill, by a mean 1.6 to 1.9 eV a molecule (47% to 57% of the mean size). Their spread doesn't show this error, and how it's shared among the steps is unknown.", "A random 75 early fragments were searched again, about three times as hard and from another seed. In rev-vdW-DF2 that found a state over 0.1 eV lower (3% of a mean formation energy) in 6 of them, by at most 0.8 eV. The larger ones among them had had about 50 to 65 starts on PET-MAD, where later ones have 112."], "first_starts_that_became_something_else_on_PET-MAD": {"TaHCl3* + Cl*": 19}, "formation_energy_eV": {"reaction": "Ta(solid) + 4 HCl(g) → TaHCl4* + 1.5 H2(g)", "rev-vdW-DF2": -5.45, "r²SCAN+rVV10": -5.75, "optB88-vdW": -5.75, "RPBE": -4.11, "range": "1.64 eV, 31% of their mean size (0.30 eV without RPBE)", "signs": "agree"}, "in_rev-vdW-DF2": {"bonded": "Ta to 4 Al and 1 Ta; Cl to 1 Al (×3); H to 1 Al", "bonds_to_the_slab_Å": {"Ta1–Al(s)": [2.79, 2.87, 3.14, 3.15], "Ta1–Ta(s)": [2.9], "Cl3–Al(s)": [2.32], "Cl4–Al(s)": [2.32], "Cl5–Al(s)": [2.38], "H6–Al(s)": [1.72]}, "own_bonds_Å": {"Ta1–Cl2": 2.39, "Ta1–Cl3": 2.55, "Ta1–Cl4": 2.6, "Ta1–Cl5": 2.55, "Ta1–H6": 1.84}, "bader_charge_e": -2.06, "bader_charges_e": {"Ta1": 1.39, "Cl2": -0.55, "Cl3": -0.74, "Cl4": -0.76, "Cl5": -0.75, "H6": -0.65}, "work_function_eV": {"clean": 4.01, "with_it": 4.97}, "d_band_centre_of_the_bonded_atoms_when_clean_eV": 0.47, "largest_move_of_a_slab_atom_Å": 0.14, "poses_and_their_eV_above_it_on_the_structures_mesh": [["Ta to 4 Al and 1 Ta; Cl to 1 Al (×3); H to 1 Al", 0.0], ["Ta to 4 Al and 1 Ta; Cl to 1 Al (×4); H to 1 Ta", 0.16], ["Ta to 5 Al and 1 Ta; Cl to 1 Al (×4); H to 1 Ta", 0.36]], "structure_Å": "Ta1 0.00 0.00 1.65; Cl2 0.40 0.68 3.91; Cl3 1.85 -1.66 2.23; Cl4 -1.41 -2.04 2.43; Cl5 -2.20 1.17 2.17; H6 1.46 1.12 1.65; Ta(s) -0.02 -0.25 -1.24; Al(s) 1.38 -2.35 0.07; Al(s) -1.38 1.97 0.09; Al(s) -1.41 -2.37 0.14; Al(s) 1.34 1.93 0.14"}, "run_times": ["a search for a fragment's poses with the learned potential PET-MAD (90 atoms): 675 s on 16 vCPUs (AMD EPYC).", "relaxations with a learned potential, and not DFT (90 atoms): 26 s on one shared H100.", "rev-vdW-DF2 relaxation of a slab, 6 runs (84 to 90 atoms): 35 to 485 s each on 16 vCPUs (AMD EPYC, Intel Xeon).", "rev-vdW-DF2 single point on a slab, with a search for lower electronic states, 3 runs (84 to 90 atoms): 18 to 240 s each on 16 vCPUs (AMD EPYC).", "r²SCAN+rVV10 single point on a slab, with a search for lower electronic states, 2 runs (84 to 90 atoms): 126 to 349 s each on 16 vCPUs (AMD EPYC, Intel Xeon).", "optB88-vdW single point on a slab, with a search for lower electronic states, 2 runs (84 to 90 atoms): 29 to 52 s each on 16 vCPUs (AMD EPYC).", "RPBE single point on a slab, with a search for lower electronic states, 2 runs (84 to 90 atoms): 28 to 41 s each on 16 vCPUs (AMD EPYC).", "rev-vdW-DF2 force constants of an adsorbate by finite differences in the DFT code (90 atoms): 418 s on 16 vCPUs (AMD EPYC)."]}